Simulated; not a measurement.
{"formula": "Mg3CrPt12", "space_group": "P4/mmm", "property": "relaxed structure and formation energy", "method": {"name": "r²SCAN", "program": "our DFT code", "known_error": "On magnetic metals in our tests, it missed measured formation enthalpies by 0.08 eV per atom and volumes by 2% on average. Its competing phases and elements may have used any of our builds. Put on one zero, their energies agreed within 0.13 meV per atom in nine of ten, but about one magnetic run in fifty ended in another state."}, "notes": ["A learned potential took the relaxation's first steps, and DFT finished it. No distortion of lower symmetry was looked for, except any that an order of spins or orbitals brings, so the crystal may be unstable against one.", "The values with spin–orbit coupling rest on a further run, with no atom moved and the spins started along c. All the others leave it out. In our tests on six compounds, our DFT code and VASP differed by 0.01 eV per atom on average in the coupling's effect on the formation energy.", "The hull is built from a list of measured and predicted phases of these elements, in the same method. Most of those were relaxed by a learned potential and then loosely by DFT, which in a few left the potential's cell as it was.", "In our tests the cohesive energies of 22 transition metals missed by 0.4 eV per atom on average, and a compound carries its elements' errors in proportion.", "The states at the Fermi level are averaged over about 0.1 eV.", "A label such as Mg1 counts that element's sites, in the structure's order.", "The formation energy is relative to hcp Mg, antiferromagnetic bcc Cr and fcc Pt.", "Our list of phases has no other structure of this formula, so none was compared.", "r²SCAN puts the magnetic metals Cr, Fe and Co too low in energy beside many of their compounds, so one that has been made can seem unstable, most of all where that element is among its competing phases. In our tests, the formation energies of CoSb, Co₂P, Zr₂Co, HfCo₂, FeGe, FeSi and Cr₃Si lay about 0.1 to 0.2 eV per atom above measured ones, but those of Pt's alloys with Cr or Fe (CrPt₃, FePt, FePt₃ and Fe₃Pt) lay about as far below.", "r²SCAN can give a metal moments that are too large, or that the real one lacks, and can choose the wrong order."], "caution": "Some of these results are doubtful; see the notes after them.", "structure": {"cell": {"a": 3.925, "c": 15.649}, "sites": [["Mg", "1a", 0, 0, 0], ["Mg", "2g", 0, 0, 0.2498], ["Cr", "1b", 0, 0, 0.5], ["Pt", "1c", 0.5, 0.5, 0], ["Pt", "1d", 0.5, 0.5, 0.5], ["Pt", "2h", 0.5, 0.5, 0.2516], ["Pt", "4i", 0, 0.5, 0.1254], ["Pt", "4i", 0, 0.5, 0.3779]], "relaxed_in": "r²SCAN", "before_relaxation": {"source": "a calculated one from the Alexandria database", "space_group": "P4/mmm", "cell": {"a": 3.942, "c": 15.835}, "sites": [["Mg", "1a", 0, 0, 0], ["Mg", "2g", 0, 0, 0.2504], ["Cr", "1b", 0, 0, 0.5], ["Pt", "1c", 0.5, 0.5, 0], ["Pt", "1d", 0.5, 0.5, 0.5], ["Pt", "2h", 0.5, 0.5, 0.2519], ["Pt", "4i", 0, 0.5, 0.1256], ["Pt", "4i", 0, 0.5, 0.3789]]}}, "values": {"formation_energy_eV_per_atom": -0.556, "energy_above_hull_meV_per_atom": 0, "cohesive_energy_eV_per_atom": 5.36, "band_gap_eV": 0.0, "states_at_fermi_level_per_eV_per_atom": 0.89, "unenhanced_sommerfeld_coefficient_mJ_per_K2_per_mol_of_atoms": 2.1, "density_g_per_cm3": 16.98, "volume_Å3_per_atom": 15.07, "magnetic_order": "antiferromagnetic", "kind_of_order_is_decided_in_this_method": true, "net_moment_μB_per_formula_unit": 0.0, "formation_energy_with_spin_orbit_eV_per_atom": -0.529, "band_gap_with_spin_orbit_eV": 0.0, "states_at_fermi_level_with_spin_orbit_per_eV_per_atom": 0.96, "dimensions_of_bonding": 3, "is_polar": false, "nearest_neighbours_Å": {"Cr–Pt": 2.74, "Pt–Pt": 2.74, "Mg–Pt": 2.76}, "neighbours": {"Mg1 and Mg2": "12 Pt at 2.76 to 2.81 Å [cuboctahedron]", "Cr": "12 Pt (8 at 2.74 and 4 at 2.78 Å) [cuboctahedron]", "Pt1, Pt3 and Pt4": "8 Pt at 2.78 to 2.79 Å and 4 Mg at 2.76 to 2.78 Å [cuboctahedron]", "Pt2": "8 Pt at 2.74 Å and 4 Cr at 2.78 Å [cuboctahedron]", "Pt5": "2 Cr at 2.74 Å, 8 Pt (2 at 2.74, 4 at 2.78 and 2 at 2.79 Å) and 2 Mg at 2.81 Å [cuboctahedron]"}, "shortest_distances_of_other_pairs_Å": {"Mg–Mg": 3.91, "Mg–Cr": 3.92, "Cr–Cr": 3.93}, "lowest_mixture_of_other_formulas": [{"formula": "Mg2CrPt9", "space_group": "P4/mmm", "share_of_atoms": 0.75, "formation_energy_eV_per_atom": -0.533, "structure_is_from": "Alexandria"}, {"formula": "MgPt3", "space_group": "Pm-3m", "share_of_atoms": 0.25, "formation_energy_eV_per_atom": -0.625, "structure_is_from": "the Materials Project"}], "energy_above_that_mixture_meV_per_atom": 0}, "notes_on_the_results": {"notes": ["The relaxed crystal is itself among the listed phases, one from Alexandria.", "A non-collinear magnetic order, of which none was calculated, is likely to be lower."]}, "run_times": {"relaxation_and_ground_state": ["The learned potential PET-OMat, first guess at the structure, which DFT may not use (16 atoms): 8 s on 4 vCPUs (AMD EPYC).", "Our DFT code, r²SCAN single point, 3 runs (16 atoms, spin-polarised): from 17 s (32 k-points) to 36 s (200 k-points, light settings) on 4 vCPUs (AMD EPYC), summing to 84 s.", "Our DFT code, r²SCAN single point, 13 runs (spin-polarised): from 15 s (16 atoms, 256 k-points, light settings) to 7.1 min (64 atoms, 432 k-points) on 16 vCPUs (AMD EPYC), summing to 18 min.", "Our DFT code, r²SCAN relaxation, 5 runs (spin-polarised): from 23 s (16 atoms, 196 k-points, 5 steps) to 11 min (64 atoms, 432 k-points, 4 steps) on 16 vCPUs (AMD EPYC), summing to 20 min.", "Our DFT code, r²SCAN single point with band energies (32 atoms, 864 k-points, bands at 112 k-points, spin-polarised): 4.3 min on 16 vCPUs (AMD EPYC).", "Our DFT code, r²SCAN single point with density of states (32 atoms, 42 k-points, 336-point k-mesh for the density of states, spin-polarised): 89 s on 16 vCPUs (AMD EPYC).", "Our DFT code, r²SCAN+SOC single point with density of states (32 atoms, 42 k-points, 336-point k-mesh for the density of states): 5.0 min on 16 vCPUs (AMD EPYC).", "Together these used 13 vCPU-hours."]}}